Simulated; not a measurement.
{"property": "adsorption energy", "adsorbate": "Ti(NMe2)4", "adsorbate_name": "tetrakis(dimethylamido)titanium", "adsorbate_formula": "C8H24N4Ti", "surface": "bare Cu(100)", "series": ["Adsorption of the compounds M(NMe2)4 on bare Cu(100), changing the central atom M"], "definition": "The energy of the slab with one adsorbate, less those of the relaxed clean slab and the free adsorbate, so that a negative one means binding. It has no zero-point, thermal or spin–orbit term.", "method": "Plane-wave PAW DFT, with a dipole correction and Gaussian smearing of 0.2 eV, extrapolated to none. r²SCAN+rVV10 relaxed the slabs at a cutoff of 570 eV with a shifted 2×2 mesh, and their energies are single points with a shifted 4×4 mesh. rev-vdW-DF2 and vdW-DF2 each relaxed the lowest structure and its references again, with no search of its own (so a looser form may be lower in it) and with the slab scaled to its own lattice, at 510 eV (570 for vdW-DF2). The free adsorbate is in a box, at Γ with 0.01 eV of smearing, relaxed from a conformer that the learned potential OrbMol chose. The DFT code's cutoffs are the middle of a smooth edge, and its single points have its search for lower electronic states. The slab's runs have no spin, and that with the adsorbate was tested for a magnetic state.", "slab": "The slab was cut from the bulk crystal, with 4 atomic layers. The lowest 2 are held at the bulk's places. Its cell has 64 Cu, and one adsorbate on one side, which is 0.99 per nm².", "search": "The learned potential PET-MAD with D3 and another learned potential proposed poses from 240 starts and 48 further moves. DFT took a few steps in 10 trials, and went on to relax 4. The search was for the whole molecule, and didn't look for its reactions, whose products may lie much lower. Starts were put in contact, so a barrier may lie between the gas and a structure here.", "known_errors": "Against 16 measured energies of NH₃ and small organic molecules on Cu, Ag, Au and Pt, r²SCAN+rVV10 failed our check. It missed them by 0.22 eV on average (31% of their mean), always binding too strongly, and changes between like cases by 0.22 eV (42%). The other methods' errors in the energies were 11% in rev-vdW-DF2, 34% in vdW-DF2 and 55% in RPBE (4 cases). None of those adsorbates had Ti. Against the RPA on its own structures, on Cu, Ru, Mo and TiN, r²SCAN+rVV10 bound molecules more strongly by 0.42 eV on average (44%, in 38 cases), and atoms and radicals by 0.45 eV (12%, in 17). rev-vdW-DF2 did so by 21% and 13%. In 70 random cases, two searches that were at least as thorough as this one differed by over 0.05 eV in five (by up to 1.2 eV, or about 50%), and in a sixth only one of them found a minimum with the molecule whole. So a lower structure is missed in a few per cent or more. In 25 cases, 1.3 to 2 times the area moved the energy by 0.02 eV on average (1%), and 0.19 at most. On ten metallic faces two more held layers moved CO's and O's energies by 0.06 eV on average (2%), and by 0.13 at most.", "adsorption_energy_eV": {"r²SCAN+rVV10": -1.84, "rev-vdW-DF2": -1.27, "vdW-DF2": -0.65}, "agreement": "The 3 functionals agree on the sign. They span 1.19 eV, or 65% of r²SCAN+rVV10's value.", "log10_of_the_desorption_rate_per_s": {"about": "Only an estimate, which takes the binding energy for the barrier. Its prefactor of 1e16 per second is assumed, and could be off by two or three powers of ten. Each 0.1 eV of error in the energy is about another, and r²SCAN+rVV10 mostly binds too strongly, so the true rate is probably higher, and may lie outside the range. A reaction may come first.", "150 °C": {"r²SCAN+rVV10": -6, "range_over_the_functionals": [-6, 8]}, "300 °C": {"r²SCAN+rVV10": 0, "range_over_the_functionals": [0, 10]}}, "in_r²SCAN+rVV10": {"geometry": {"about": "A bond here is a distance within 0.4 Å of the sum of two covalent radii, or 0.3 Å with H.", "binding": "Its Ti is bonded to 1 Cu of the surface; 3 of its N are each bonded to 1 Cu of the surface.", "bonds_to_the_surface": {"adsorbate Ti (which had bonds to 4 N) to surface Cu": {"ang": [2.75], "bond_index_ICOBI": [0.18]}, "adsorbate N (which had bonds to 2 C and 1 Ti) to surface Cu": {"ang": [2.1, 2.11, 2.2], "bond_index_ICOBI": [0.18, 0.18, 0.14]}}, "height_of_its_lowest_N_over_the_outermost_Cu_ang": 2.3, "its_most_changed_bonds_free_and_adsorbed_ang": {"Ti–N": [[1.913, 2.026], [1.913, 2.023], [1.913, 1.973], [1.913, 1.946]], "C–N": [[1.442, 1.468], [1.442, 1.467], [1.442, 1.462], [1.447, 1.465]]}, "largest_move_in_the_slab_but_for_H_ang": {"Cu": 0.27}, "shortest_distance_to_its_periodic_images_ang": 2.87}, "parts_of_the_energy_eV": {"straining_the_slab": 0.41, "straining_the_adsorbate": 1.3, "between_its_periodic_images_without_the_slab": -0.06, "joining_the_two_in_those_shapes": -3.49}, "rVV10's_term_within_the_whole_eV": -1.17, "bader_charges_e": {"net_on_the_adsorbate's_atoms": -0.08, "at_its_closest_bonds_before_and_after": {"adsorbate Ti (which had bonds to 4 N)": [2.07, 1.99], "adsorbate N (which had bonds to 2 C and 1 Ti)": [-1.22, -1.18], "surface Cu": [-0.02, 0.04]}}, "dipole_of_the_free_adsorbate_debye": 0.01, "work_function_clean_and_covered_eV": [4.66, 2.9], "d_band_centre_of_the_clean_site_from_the_fermi_level_eV": {"Cu": -2.5}, "other_relaxed_structures": [{"binding": "2 of its N are each bonded to 1 Cu of the surface.", "closest_bonds": ["adsorbate N (which had bonds to 2 C and 1 Ti) to surface Cu, 2.08 Å", "adsorbate N (which had bonds to 2 C and 1 Ti) to surface Cu, 2.12 Å"], "energy_from_the_same_zero_eV": -1.78}], "structure": {"about": "In Å, from the slab's nearest atom, with z along the outward normal.", "cell_ang": [[10.07, 0.0, 0.0], [0.0, 10.07, 0.0], [0.0, 0.0, 29.0]], "adsorbate": ["Ti -1.60 -0.82 2.33", "C -1.44 -3.89 2.41", "N -2.25 -2.72 2.08", "C -3.56 -2.92 2.71", "H -1.39 -4.05 3.50", "H -1.88 -4.80 1.97", "H -0.42 -3.81 2.00", "H -4.02 -3.84 2.33", "H -4.24 -2.11 2.49", "H -3.45 -3.00 3.81", "C 0.81 1.02 2.67", "N 0.32 -0.22 2.06", "C 1.25 -1.28 2.44", "H 1.88 1.13 2.47", "H 0.33 1.90 2.24", "H 0.65 1.02 3.76", "H 0.89 -2.27 2.14", "H 1.44 -1.27 3.52", "H 2.22 -1.14 1.92", "C -4.38 0.45 2.43", "N -2.96 0.59 2.11", "C -2.54 1.95 2.47", "H -4.82 -0.41 1.92", "H -4.93 1.34 2.09", "H -4.55 0.34 3.51", "H -1.49 2.12 2.23", "H -3.13 2.69 1.89", "H -2.70 2.16 3.53", "C -0.83 -1.78 4.98", "N -1.64 -0.80 4.27", "C -2.38 -0.03 5.24", "H -0.25 -2.41 4.29", "H -0.11 -1.29 5.65", "H -1.45 -2.44 5.59", "H -3.02 0.70 4.77", "H -3.01 -0.68 5.86", "H -1.70 0.50 5.93"], "nearest_atoms_of_the_slab": ["Cu 0.00 0.00 0.00", "Cu -2.42 -2.39 0.01", "Cu -2.59 0.20 -0.03", "Cu -2.50 2.69 -0.32", "Cu -5.09 0.09 -0.32", "Cu -2.50 -4.94 -0.31", "Cu 2.54 0.09 -0.31", "Cu 0.08 -2.50 -0.31", "Cu 2.58 -2.44 -0.31", "Cu 0.04 -4.98 -0.31", "Cu 0.02 2.61 -0.28", "Cu -5.03 2.62 -0.30", "Cu -5.01 -2.42 -0.28", "Cu -5.01 -4.94 -0.27", "Cu 2.54 2.61 -0.27"]}}, "as_the_other_functionals_relaxed_it": {"rev-vdW-DF2": {"lattice_longer_by_percent": 1.3, "binding": "Its Ti is bonded to 1 Cu of the surface; 2 of its N are each bonded to 1 Cu of the surface.", "bond_from_its_Ti_to_Cu_ang": 2.98}, "vdW-DF2": {"lattice_longer_by_percent": 5.4, "binding": "1 of its N is bonded to 1 Cu of the surface.", "bond_from_its_N_to_Cu_ang": 2.29}}, "orbital_levels_from_the_vacuum_eV": {"about": "An empty level within 1.2 eV of the vacuum is left out.", "r²SCAN+rVV10": {"free_adsorbate": {"highest_filled": -4.76, "lowest_empty": -1.29}}}, "runs_below": "They are those on the slab with its adsorbate, and any that ran out of memory. The references' had like inputs, and are left out with their warnings. The first steps were stopped after six on purpose, which the DFT code can call a failure.", "run_times": ["run in the DFT code that needed more memory: 79 s on 8 vCPUs (AMD EPYC).", "relaxations with a learned potential, and not DFT (101 atoms): 20 s on one shared H100.", "search for poses with the learned potential PET-MAD-S 1.6.0 and D3 (101 atoms): 1,893 s on 16 vCPUs (AMD EPYC).", "r²SCAN+rVV10 first steps from several poses in the DFT code, 3 runs (101 atoms): 1,016 to 1,128 s each on 8 vCPUs (AMD EPYC, Intel Xeon).", "r²SCAN+rVV10 relaxation, 4 runs (101 atoms): 382 to 1,297 s each on 8 vCPUs (AMD EPYC, Intel Xeon).", "r²SCAN+rVV10 single point (101 atoms): 912 s on 32 vCPUs (AMD EPYC).", "r²SCAN+rVV10 single point (101 atoms): 329 s on 16 vCPUs (AMD EPYC).", "rev-vdW-DF2 relaxation (101 atoms): 371 s on 8 vCPUs (AMD EPYC).", "rev-vdW-DF2 single point (101 atoms): 171 s on 16 vCPUs (Intel Xeon).", "vdW-DF2 relaxation (101 atoms): 1,279 s on 8 vCPUs (Intel Xeon).", "vdW-DF2 single point (101 atoms): 156 s on 16 vCPUs (AMD EPYC)."]}